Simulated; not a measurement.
{"formula": "MgCoSnO4", "space_group": "Imma", "property": "infrared spectrum", "method": {"name": "r²SCAN+U (U = 2.3 eV on Co), from the harmonic vibrations at Γ and the Born charges, with those charges from Berry phases, and with the electronic permittivity in HSE06", "program": "dft", "known_error": "In our tests of r²SCAN on 200 measured infrared and Raman lines of 41 crystals, half of the frequencies were within 1.6% and nine in ten within 7%, soft ones worst, but no intensity was compared with a measurement; none of those tests was on a magnet."}, "notes": ["In our tests HSE06's electronic permittivity was 5% below the measured one in MnO, and 7 to 25% below PBEsol+U's in four oxides.", "By symmetry, the optical modes are 5Ag + 2B1g + 4B2g + 4B3g, seen in Raman spectra alone; 8B1u + 6B2u + 6B3u, seen in infrared spectra alone; and 4Au, seen in neither.", "Only a few kinds of bond are examined in naming a mode's motion, so it may also stretch others.", "The lines are at their harmonic, transverse frequencies. Stability away from Γ wasn't calculated. Intensities are areas, averaged over directions and for a mole of the formula as it's written. A relative one has the largest as 100, and is null where symmetry forbids the line. Brackets give the direction of the field that is absorbed. Only the main shares of the kinetic energy are given.", "The values leave out spin–orbit coupling.", "The remaining notes are on the crystal's structure and ground state.", "In our tests on oxides, the gap in r²SCAN with a U missed measured ones by 0.5 eV on average, and was about as often too wide as too narrow.", "r²SCAN+U can choose the wrong magnetic order, or give one to a crystal that really has none."], "structure": {"cell": {"a": 6.03, "b": 6.221, "c": 8.714}, "sites": [["Mg", "4e", 0, 0.25, 0.6369], ["Co", "4c", 0.25, 0.25, 0.25], ["Sn", "4a", 0, 0, 0], ["O", "8h", 0, 0.0151, 0.2335], ["O", "8i", 0.2327, 0.25, 0.0007]], "relaxed_in": "r²SCAN+U (U = 2.3 eV on Co)", "starting_structure": "a calculated one from the Alexandria database"}, "values": {"infrared_active_lines": 20, "strongest_line_cm-1": 418, "its_intensity_km_per_mol": 1275, "total_intensity_km_per_mol": 3948, "highest_polar_longitudinal_frequency_cm-1": 693, "lines": [{"frequency_cm-1": 118, "symmetry": "Au", "relative_intensity": null, "raman_active": false, "kinetic_energy": "Sn 69%, Co 23%"}, {"frequency_cm-1": 120, "symmetry": "B3u (∥ a)", "relative_intensity": 0, "raman_active": false, "kinetic_energy": "Co 74%, Sn 19%"}, {"frequency_cm-1": 123, "symmetry": "B2u (∥ b)", "relative_intensity": 0, "raman_active": false, "kinetic_energy": "Sn 69%, Co 21%"}, {"frequency_cm-1": 185, "symmetry": "B2u (∥ b)", "relative_intensity": 0, "raman_active": false, "kinetic_energy": "Sn 50%, Mg 21%, Co 17%"}, {"frequency_cm-1": 186, "symmetry": "B1u (∥ c)", "relative_intensity": 0, "raman_active": false, "kinetic_energy": "Co 73%, Sn 16%"}, {"frequency_cm-1": 205, "symmetry": "Au", "relative_intensity": null, "raman_active": false, "kinetic_energy": "Co 72%, Sn 26%"}, {"frequency_cm-1": 211, "symmetry": "B1u (∥ c)", "relative_intensity": 0, "raman_active": false, "kinetic_energy": "Sn 46%, Co 30%, Mg 16%"}, {"frequency_cm-1": 217, "symmetry": "B3u (∥ a)", "relative_intensity": 3, "raman_active": false, "kinetic_energy": "Co 55%, Mg 24%, O 19%"}, {"frequency_cm-1": 249, "symmetry": "Ag", "relative_intensity": null, "raman_active": true, "kinetic_energy": "O 61%, Mg 39%"}, {"frequency_cm-1": 252, "symmetry": "B3g", "relative_intensity": null, "raman_active": true, "kinetic_energy": "Mg 59%, O 41%"}, {"frequency_cm-1": 255, "symmetry": "B2g", "relative_intensity": null, "raman_active": true, "kinetic_energy": "O 79%, Mg 21%"}, {"frequency_cm-1": 269, "symmetry": "B1g", "relative_intensity": null, "raman_active": true, "kinetic_energy": "O 100%"}, {"frequency_cm-1": 322, "symmetry": "B3u (∥ a)", "relative_intensity": 41, "raman_active": false, "kinetic_energy": "O 42%, Co 36%, Mg 19%"}, {"frequency_cm-1": 328, "symmetry": "B2g", "relative_intensity": null, "raman_active": true, "kinetic_energy": "Mg 60%, O 40%"}, {"frequency_cm-1": 333, "symmetry": "B3u (∥ a)", "relative_intensity": 10, "raman_active": false, "kinetic_energy": "O 73%"}, {"frequency_cm-1": 335, "symmetry": "B1u (∥ c)", "relative_intensity": 12, "raman_active": false, "kinetic_energy": "Co 62%, Sn 21%"}, {"frequency_cm-1": 342, "symmetry": "B2u (∥ b)", "relative_intensity": 8, "raman_active": false, "kinetic_energy": "Co 38%, Mg 34%, O 18%"}, {"frequency_cm-1": 359, "symmetry": "B1u (∥ c)", "relative_intensity": 3, "raman_active": false, "kinetic_energy": "Mg 41%, Sn 30%, O 20%"}, {"frequency_cm-1": 368, "symmetry": "Ag", "relative_intensity": null, "raman_active": true, "kinetic_energy": "O 53%, Mg 47%"}, {"frequency_cm-1": 376, "symmetry": "B3u (∥ a)", "relative_intensity": 0, "raman_active": false, "kinetic_energy": "O 51%, Mg 32%, Sn 17%"}, {"frequency_cm-1": 378, "symmetry": "B1u (∥ c)", "relative_intensity": 45, "raman_active": false, "kinetic_energy": "O 55%, Sn 31%"}, {"frequency_cm-1": 380, "symmetry": "Au", "relative_intensity": null, "raman_active": false, "kinetic_energy": "O 93%"}, {"frequency_cm-1": 382, "symmetry": "B3g", "relative_intensity": null, "raman_active": true, "kinetic_energy": "O 85%", "motion": "stretches Sn–O"}, {"frequency_cm-1": 395, "symmetry": "B1g", "relative_intensity": null, "raman_active": true, "kinetic_energy": "O 100%", "motion": "stretches Sn–O"}, {"frequency_cm-1": 418, "symmetry": "B2u (∥ b)", "relative_intensity": 100, "raman_active": false, "kinetic_energy": "O 59%, Mg 30%"}, {"frequency_cm-1": 458, "symmetry": "B2u (∥ b)", "relative_intensity": 5, "raman_active": false, "kinetic_energy": "O 90%", "motion": "stretches Sn–O"}, {"frequency_cm-1": 474, "symmetry": "B2g", "relative_intensity": null, "raman_active": true, "kinetic_energy": "O 89%"}, {"frequency_cm-1": 481, "symmetry": "B3g", "relative_intensity": null, "raman_active": true, "kinetic_energy": "O 75%, Mg 25%", "motion": "stretches Mg–O"}, {"frequency_cm-1": 485, "symmetry": "B1u (∥ c)", "relative_intensity": 0, "raman_active": false, "kinetic_energy": "O 91%"}, {"frequency_cm-1": 513, "symmetry": "Au", "relative_intensity": null, "raman_active": false, "kinetic_energy": "O 97%", "motion": "stretches Sn–O"}, {"frequency_cm-1": 513, "symmetry": "Ag", "relative_intensity": null, "raman_active": true, "kinetic_energy": "O 90%", "motion": "stretches Sn–O and Mg–O"}, {"frequency_cm-1": 519, "symmetry": "B2g", "relative_intensity": null, "raman_active": true, "kinetic_energy": "O 92%", "motion": "stretches Mg–O"}, {"frequency_cm-1": 536, "symmetry": "B3u (∥ a)", "relative_intensity": 41, "raman_active": false, "kinetic_energy": "O 85%", "motion": "stretches Sn–O and Mg–O"}, {"frequency_cm-1": 539, "symmetry": "Ag", "relative_intensity": null, "raman_active": true, "kinetic_energy": "O 96%", "motion": "stretches Mg–O"}, {"frequency_cm-1": 576, "symmetry": "B1u (∥ c)", "relative_intensity": 31, "raman_active": false, "kinetic_energy": "O 89%", "motion": "stretches Sn–O"}, {"frequency_cm-1": 590, "symmetry": "B2u (∥ b)", "relative_intensity": 4, "raman_active": false, "kinetic_energy": "O 87%", "motion": "stretches Sn–O and Mg–O"}, {"frequency_cm-1": 607, "symmetry": "B3g", "relative_intensity": null, "raman_active": true, "kinetic_energy": "O 98%", "motion": "stretches Sn–O"}, {"frequency_cm-1": 624, "symmetry": "B1u (∥ c)", "relative_intensity": 6, "raman_active": false, "kinetic_energy": "O 96%", "motion": "stretches Sn–O and Mg–O"}, {"frequency_cm-1": 647, "symmetry": "Ag", "relative_intensity": null, "raman_active": true, "kinetic_energy": "O 100%", "motion": "stretches Sn–O and Mg–O"}]}, "ground_state": {"method": "r²SCAN+U", "program": "dft", "energy_above_hull_meV_per_atom": 6, "magnetic_order": "antiferromagnetic"}, "notes_on_the_results": {"notes": ["The Born charges, as means over directions and each element's atoms, are 2.18 for Mg, 1.98 for Co, 3.68 for Sn and −1.96 for O. A line's dipole needn't follow from the mean Born charges, since their principal values run from 1.47 to 2.58 for Co and from 2.93 to 4.71 for Sn."]}, "run_times": {"this_property": ["r²SCAN+U finite-difference Γ-point phonons with their ground state (28 atoms, 75 k-points, spin-polarised): 12 min on 16 vCPUs (AMD EPYC).", "r²SCAN+U single point with Berry-phase polarisation, 16 runs (28 atoms, 100 k-points, spin-polarised): 16 to 67 s each on 16 vCPUs (AMD EPYC), summing to 13 min.", "HSE06 single point (28 atoms, 18 k-points, spin-polarised): 4.4 min on 16 vCPUs (AMD EPYC).", "HSE06 DFPT permittivity and Born charges with their ground state (28 atoms, 18 k-points, further k-points of its own for the field's response, spin-polarised): 3.7 min on 32 vCPUs (AMD EPYC).", "Together these used 9.7 vCPU-hours."]}}